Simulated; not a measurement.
{"formula": "WGe2", "space_group": "I4/mmm", "property": "surface energy and work function", "of": {"face": "(1 1 0)", "termination": "WGe2, with WGe2 at 2.35 Å beneath it as cut"}, "method": {"name": "r²SCAN on a slab", "program": "dft", "known_error": "In our r²SCAN tests, work functions were 0.2 eV too low on average and up to 0.7 (37 faces of 16 crystals), and five elements' mean surface energies within 21% of measurement; compounds' are untested."}, "notes": ["The surface stress is rough: in our test on one face of a metal, it went from 0.8 to 1.9 N/m with the mesh and the thickness.", "The cut breaks 20.8 W–Ge (2.70 Å), 10.4 Ge–Ge (2.75 Å) and 10.4 W–W (3.32 Å) bonds per nm², for the two new faces together.", "The slab is bare and stoichiometric. A learned potential (PET-OMat) chose its cut and starting positions, from which r²SCAN relaxed it. A reconstruction may have been missed, and no other thickness was tried.", "The values leave out spin–orbit coupling.", "The remaining notes are on the crystal's structure and ground state.", "The measured crystal that matches it was made under high pressure, and may be only metastable at normal pressure.", "A real form can lie above another if it is made at high pressure or temperature. DFT can also misrank two forms, as r²SCAN puts rutile above anatase, and hcp Co above bcc."], "caution": "The crystal's structure or ground state is in some doubt; see the notes after the results.", "values": {"surface_energy_J_per_m2": 1.85, "work_function_eV": 4.31, "tensile_surface_stress_averaged_over_directions_N_per_m": 1.1, "outer_atoms_move_out_from_slab_middle_A": {"W": -0.18, "Ge": 0.11}}, "structure": {"cell": {"a": 3.323, "c": 8.179}, "sites": [["W", "2a", 0, 0, 0], ["Ge", "4e", 0, 0, 0.3377]], "relaxed_in": "r²SCAN", "starting_structure": "a calculated one from the Materials Project", "slab": {"atoms": 21, "thickness_A": 16.4, "surface_cell": {"a": 4.7, "b": 4.72, "gamma": 119.9}}}, "ground_state": {"method": "r²SCAN", "program": "dft", "energy_above_hull_meV_per_atom": 127, "magnetic_order": "none"}, "notes_on_the_results": {"notes": ["The remaining notes are on the crystal's structure and ground state.", "Another structure of this formula, one from the Materials Project in space group Pnma, lies 58 meV per atom below the crystal."]}, "run_times": {"this_property": ["The learned potential PET-OMat, first guess at the structure, which DFT may not use (3 atoms): 9 s on 4 vCPUs (AMD EPYC).", "The learned potential PET-OMat, screening and relaxations of candidate slabs, 3 runs (at most 112 atoms): from 37 s (1 face) to 1.7 min (12 faces) on 16 vCPUs (AMD EPYC), summing to 3.0 min.", "r²SCAN relaxation in a fixed cell, 3 runs (cell with vacuum): from 6 s (12 atoms, 121 k-points, 4 steps) to 20 s (21 atoms, 64 k-points, 5 steps) on 16 vCPUs (AMD EPYC), summing to 43 s.", "r²SCAN single point, 4 runs: from 24 s (3 atoms, 4,032 k-points) to 33 s (3 atoms, 6,358 k-points) on 4 vCPUs (AMD EPYC), summing to 1.9 min.", "r²SCAN single point, 2 runs (cell with vacuum): 20 s (15 atoms, 289 k-points) and 20 s (21 atoms, 144 k-points) on 16 vCPUs (AMD EPYC).", "Together these used 77 vCPU-minutes.", "These runs were for 3 cuts of its faces together."]}}